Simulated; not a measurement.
{"step": "IrH(CO)4* → Ir(CO)4* + H*", "covered_by": "O*, 8 in the cell, or 7.8 a nm²", "face": "Ir(111)", "about": "Part of a network of reactions for the thermal atomic layer deposition of Ir on itself. The slab was cut from the crystal at rev-vdW-DF2's lattice (a = 3.859 Å), and is 11.1 Å thick, with its lowest 67% of atoms held. In rev-vdW-DF2's tests of this slab with Cl, CO and an adatom, a finer k-mesh than the energies' moved an energy of adsorption by up to 0.02 eV (1.0%), a wider cell (where the site was the same) by 0.05 eV (2.3%), and more held layers by 0.06 eV (2.9%), where the percentages are of those energies' mean size.", "method": "Plane-wave PAW DFT in our DFT code. rev-vdW-DF2 made the structures and vibrations, from starts that learned potentials proposed, and r²SCAN+rVV10, optB88-vdW and RPBE are single points on those structures. optB88-vdW is close kin to rev-vdW-DF2, so their agreement shows little. RPBE has no dispersion, so it binds large fragments too weakly, to the slab and to each other. A star marks what is adsorbed. Energies are electronic, with no zero-point energy unless they say so. PET-MAD ran with D3 dispersion. The slab is Ir96, with its lowest 64 atoms held, in a cell of 1.03 nm² by 30 Å, with a dipole correction. Its k-mesh is 2×2 shifted for structures and 3×3 shifted for energies, which are extrapolated from a Gaussian smearing of 0.2 eV. Each energy had a search for lower electronic states. rev-vdW-DF2's also tested for a magnet, and the other methods have spin only where it found one. In a bond or a structure the slab's atoms are marked (s) and the layer's (l), and z is from the slab's highest atom under the layer alone. Atoms count as bonded within 1.22 times the sum of their covalent radii plus 0.1 Å, and hollows of different stacking aren't told apart. Wavenumbers are with the slab held still, so by the reduced mass the stretch of a bond to one of its atoms is too low, by up to about half where that atom is much the lighter. The layer is held still too, so the stretch of a heavy atom's bond to one of its light atoms can be several times too low. The layer's copies are spectators, and whatever the equation names is added to them. Every structure has that same count, which stay whole on the slab but are arranged anew, and its energy is taken against the layer alone, as its own search arranged it, which needn't be the lowest way. What is added can squeeze the spectators into the rest of a small cell, which can cost more than on a wide face at this coverage. Only a metal atom that is added, bare or in a complex, may bond to spectators, and not if one of its ligands is their like. Any other bond to one counts as another species, and so as another step. Whether such a layer would form, or last at a process's temperature, isn't tested here. Each reactant and product is at its lowest found, in a cell of its own with the whole layer. But IrH(CO)4* was sought by landing the free molecule, so a lower form may lie behind a barrier. A path may pass through such a form, and the values still count from the given one.", "the_layer_alone_in_rev-vdW-DF2": {"copies_by_their_bonds": {"O to 3 Ir": 8}}, "search": "The learned potential PET-MAD began 18 scans and 40 guesses with the bonds half made, tried tops in 96 further arrangements of the spectators, and refined the lowest. DFT tried 3 of its lowest paths, and a lower one may exist. Moves between sites, of the spectators too, are taken to be faster than the step.", "known_errors": ["Against 15 barriers of small molecules on Ru, Rh, Ir and NiAl, derived from measurements (three are those of functionals that match molecular beams, one of them RPBE), the mean absolute error was 0.41 eV (46% of the mean size) in rev-vdW-DF2, 0.50 (55%) in r²SCAN+rVV10, 0.35 (39%) in optB88-vdW and 0.16 (18%) in RPBE. On average rev-vdW-DF2 put the 7 from the gas 0.56 eV (77%) too low, the 5 splittings on the surface 0.29 eV (31%) too low and the 3 recombinations 0.28 eV (22%) too high. In rev-vdW-DF2, 29 differences between them of over 0.2 eV (0.87 on average) were 58% off, and 86% had the right sign. So rev-vdW-DF2 missed our pass mark (0.2 eV and 25%, with differences under 50% off and 85% right in sign). RPBE met it. Trends between faces are barely tested. No measured case had a halogen, a precursor or a large ligand, or was on Mo or a silicide.", "In all 26 whole reactions that were checked against tabulated enthalpies (of metal halides, carbonyls and RuO₄), all four methods put the way from the gaseous precursor to the film too far uphill, by a mean 1.6 to 1.9 eV a molecule (47% to 57% of the mean size). Their spread doesn't show this error, and how it's shared among the steps is unknown.", "That check is of clean faces. Among spectators only two values were checked, water's binding among O on Ru and CO's barrier to burning among O on Rh (with 0.44 of a layer, against the measured 0.5), and the mean absolute error was 0.18 eV (20% of the mean size) in rev-vdW-DF2, 0.33 (37%) in r²SCAN+rVV10, 0.18 (21%) in optB88-vdW and 0.27 (30%) in RPBE. These are too few for a pass.", "A lower arrangement may exist. A fragment that is no step's reactant has seldom had such a start.", "Of 161 random states and tops on covered faces, a search twice as long from another seed found one lower by over 0.1 eV for 29 (18%), by 1.12 eV at most, and only a higher one for 25. It found one for 1 of the 2 that had none.", "In 14 random cases with no spin in the narrower cells, VASP's r²SCAN+rVV10 gave the saddles' heights over their two ends within 0.008 eV of this program's on average (1.0% of their mean size), and 0.04 eV at worst."], "outcome": "The top is a saddle that was converged on DFT's forces, with a negative curvature along its mode. DFT relaxations from its two sides gave the structures before and after it. Those could stop at 0.05 eV/Å, so either may be a shelf and no true minimum.", "top_above_the_reactants_eV": {"covered": {"rev-vdW-DF2": 0.02, "r²SCAN+rVV10": 0.03, "optB88-vdW": 0.03, "RPBE": 0.03, "range": "0.01 eV, of values near zero (0.01 eV without RPBE)"}}, "top_above_the_free_molecule_eV": {"covered": {"rev-vdW-DF2": -1.08, "r²SCAN+rVV10": -1.66, "optB88-vdW": -0.96, "RPBE": 0.85, "range": "2.51 eV, 221% of their mean size (0.70 eV without RPBE)", "signs": "differ, but only by RPBE's"}}, "entrance": "PET-MAD pressed the molecule through the layer onto the slab and lifted it off in several ways, and DFT relaxed only the highest point of the lowest one or two, with the height of its centre held and springs that keep its bonds from stretching far, which can raise it. A point whose layer then moved by over 0.8 Å is passed over, so the easiest way in may be lower. It lay 3.9 Å from the slab, and at -0.29 eV against the free molecule in rev-vdW-DF2. So no clear barrier over the gas was seen, but the potential may hide one further in.", "rates": {"about": "By transition-state theory, at kT/h over the highest in free energy of the top and the two sides, with no tunnelling, diffusion or count of equivalent paths. Where two fragments meet, a constant is per site, and is to be multiplied by both coverages. The adsorbate's atoms vibrate harmonically on a rigid slab, with imaginary modes and those under 50 cm⁻¹ raised to that, which understates the entropy of what is loosely bound. They leave out the layer's own vibrations and the entropy of its arrangements. The products apart have no energy here, so no rise to them is counted.", "°C": [200, 300, 400], "forward": {"rev-vdW-DF2_zero_point_change_to_the_top_eV": -0.03, "rev-vdW-DF2_prefactor_over_the_top_at_300_°C_per_s": "4.3e+12", "log10_rate_constant_per_s": {"rev-vdW-DF2": [12.6, 12.7, 12.7], "r²SCAN+rVV10": [12.5, 12.6, 12.6], "optB88-vdW": [12.6, 12.6, 12.6], "RPBE": [12.5, 12.6, 12.6], "range": [0.1, 0.1, 0.1], "range_without_RPBE": [0.1, 0.1, 0.1]}}, "from_the_gas": {"about": "Of an ideal gas that is trapped at every collision, and then either leaves or takes this step, on 15 sites a nm². It assumes a free way to where the path begins, which may be a ready hole in the layer, so the real chance may be orders of magnitude lower.", "collisions_per_site_and_s_at_10_Pa": [4600.0, 4200.0, 3900.0], "log10_chance_per_collision_if_the_way_in_is_free": {"rev-vdW-DF2": [0.0, 0.0, 0.0], "r²SCAN+rVV10": [0.0, 0.0, 0.0], "optB88-vdW": [0.0, 0.0, 0.0], "RPBE": [-15.4, -13.7, -12.5], "range": [15.4, 13.7, 12.5], "range_without_RPBE": [0.0, 0.0, 0.0]}}}, "in_rev-vdW-DF2": {"apart": {"IrH(CO)4*": "Ir to 3 Ir; C to 1 Ir (×2); H to 1 Ir", "H*": "H to 1 Ir"}, "along_the_path": {"before": {"eV_against_the_top_on_the_structures_mesh": -0.03, "parting_Ir1–H10_Å": 1.88, "bonded": "Ir to 3 Ir; C to 1 Ir (×2); H to 1 Ir"}, "top": {"eV_against_the_top_on_the_structures_mesh": 0.0, "parting_Ir1–H10_Å": 2.26, "bonded": "Ir to 3 Ir; C to 1 Ir (×2); H to 1 Ir"}, "after": {"eV_against_the_top_on_the_structures_mesh": -0.06, "parting_Ir1–H10_Å": 3.1, "bonded": "Ir to 3 Ir; C to 1 Ir (×2); H to 2 Ir"}}, "at_the_top": {"bonds_to_the_slab_Å": {"Ir1–Ir(s)": [2.69, 2.76, 2.79], "C2–Ir(s)": [2.0], "C6–Ir(s)": [1.98], "H10–Ir(s)": [1.61]}, "own_bonds_Å": {"Ir1–C2": 2.11, "C2–O3": 1.18, "Ir1–C4": 1.9, "C4–O5": 1.15, "Ir1–C6": 2.17, "C6–O7": 1.17, "Ir1–C8": 1.89, "C8–O9": 1.15}, "bader_charge_e": 0.05, "bader_charges_e": {"Ir1": 0.57, "C2": 0.85, "O3": -1.06, "C4": 1.01, "O5": -1.06, "C6": 0.85, "O7": -1.05, "C8": 1.03, "O9": -1.05}, "work_function_eV": {"the_layer_alone": 6.22, "with_it": 5.78}, "wavenumbers_cm-1": "112i 37 47 61 76 83 88 99 114 176 222 242 328 355 374 393 413 434 453 458 469 501 525 545 616 1824 1842 2007 2027 2078", "to_the_nearest_spectators_Å": ["C6–O(l) 2.88", "O3–O(l) 3.00", "H10–O(l) 3.14"]}}, "notes": ["The clean face's top is no saddle.", "In RPBE the reactant lies above the free molecule at this structure, so barriers and rates from that state mean little there."], "doubts": ["Some of these results are doubtful; see the notes after them."], "notes_on_the_results": {"doubts": ["In rev-vdW-DF2 1 of 5 starts of IrH(CO)4* didn't stay as they were. The lowest of those became IrH(CO)3* + CO*, 0.65 eV below the given state, which may be short-lived."]}, "run_times": ["a search for a fragment's layers with the learned potential PET-MAD (114 atoms): 1,346 s on 16 vCPUs (AMD EPYC).", "anneals by molecular dynamics, and relaxations with a learned potential, and not DFT (104 atoms): 141 s on one shared H100.", "relaxations with a learned potential, and not DFT (104 atoms): 1 s on one shared H100.", "rev-vdW-DF2 relaxation of a slab in our DFT code, 5 runs (104 atoms): 69 to 133 s each on 16 vCPUs (AMD EPYC, Intel Xeon).", "rev-vdW-DF2 single point on a slab in our DFT code, with a search for lower electronic states, 4 runs (104 to 114 atoms): 49 to 641 s each on 16 vCPUs (AMD EPYC, Intel Xeon).", "a search for a fragment's poses with the learned potential PET-MAD (106 atoms): 2,146 s on 16 vCPUs (AMD EPYC).", "a search for a step's saddles with the learned potential PET-MAD, 2 runs (106 to 114 atoms): 1,973 to 2,263 s each on 16 vCPUs (AMD EPYC).", "a search for a fragment's poses among spectators with the learned potential PET-MAD (114 atoms): 1,458 s on 16 vCPUs (Intel Xeon).", "rev-vdW-DF2 search for a saddle and its ends in our DFT code, with the learned potential PET-MAD choosing the steps (114 atoms): 4,066 s on 16 vCPUs (Intel Xeon).", "r²SCAN+rVV10 single point on a slab in our DFT code, with a search for lower electronic states, 2 runs (104 to 114 atoms): 301 to 360 s each on 16 vCPUs (AMD EPYC, Intel Xeon).", "optB88-vdW single point on a slab in our DFT code, with a search for lower electronic states, 2 runs (104 to 114 atoms): 115 to 125 s each on 16 vCPUs (AMD EPYC, Intel Xeon).", "RPBE single point on a slab in our DFT code, with a search for lower electronic states, 2 runs (104 to 114 atoms): 72 to 169 s each on 16 vCPUs (AMD EPYC, Intel Xeon).", "rev-vdW-DF2 force constants of an adsorbate by finite differences in our DFT code, 2 runs (114 atoms): 1,076 to 1,152 s each on 16 vCPUs (AMD EPYC, Intel Xeon)."]}